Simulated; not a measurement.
{"formula": "Zn2Ge3O8", "space_group": "P4_332", "property": "surface energy and band edges", "of": {"face": "(2 1 0)", "termination": "O (out of 4 O), with O at 0.39 Å, half a plane of Zn at 0.55 Å, Ge2O3 at 1.00 Å, 3 O (out of 4 O) at 1.24 Å and 2 Zn at 1.51 Å beneath it as cut"}, "method": {"name": "r²SCAN on a slab, with HSE06 for the band edges that are marked so", "program": "dft", "known_error": "In our tests on ten faces, ionisation energies were on average 0.4 eV off in HSE06 and 0.8 in r²SCAN, and up to 1.1 and 1.7 too low (MgO), and seven faces' affinities 0.3 and 0.4 eV off on average, and up to 0.9 and 1.2; the surface energy is untested."}, "notes": ["The band edges are the crystal's own, and leave out the face's states in the gap.", "The cut isn't flat, but goes round some atoms.", "The cut breaks 7.9 Ge–O (1.82 to 1.98 Å) and 5.3 Zn–O (1.94 to 2.00 Å) bonds per nm², for the two new faces together.", "The slab is bare and stoichiometric. A learned potential (PET-OMat) chose its cut and starting positions, from which r²SCAN relaxed it, with its middle held. A reconstruction may have been missed.", "The remaining notes are on the crystal's structure and ground state.", "The gap in r²SCAN is typically 20 to 30% too narrow, by our tests."], "caution": "Some of these results are doubtful; see the notes after them.", "values": {"surface_energy_J_per_m2": 1.24, "ionisation_energy_eV": 8.14, "electron_affinity_eV": 4.79, "ionisation_energy_hse06_eV": 9.0, "electron_affinity_hse06_eV": 4.41, "gap_at_face_eV": 1.72, "filled_surface_states_above_valence_top_eV": 1.52, "empty_surface_states_below_conduction_bottom_eV": 0.12, "tensile_surface_stress_averaged_over_directions_N_per_m": 0.5, "outer_atoms_move_out_from_slab_middle_A": {"O": 0.12}}, "structure": {"cell": {"a": 8.217}, "sites": [["Zn", "8c", 0.0026, 0.0026, 0.0026], ["Ge", "12d", 0.125, 0.3714, 0.8786], ["O", "8c", 0.3877, 0.3877, 0.3877], ["O", "24e", 0.0986, 0.1394, 0.3959]], "relaxed_in": "r²SCAN", "starting_structure": "a calculated one from the Materials Project", "slab": {"atoms": 260, "thickness_A": 18.4, "surface_cell": {"a": 8.22, "b": 18.37, "gamma": 90.0}}}, "ground_state": {"method": "r²SCAN", "program": "dft", "energy_above_hull_meV_per_atom": 5, "magnetic_order": "none"}, "notes_on_the_results": {"notes": ["The face's states suggest that broken Ge–O bonds are left dangling, and a face that rebonds can have a far lower energy and other band edges.", "The surface stress isn't converged with thickness: a thinner slab gives 0.2 N/m.", "Another cut of this face gives 1.18 J/m²."]}, "run_times": {"this_property": ["The learned potential PET-OMat, first guess at the structure, which DFT may not use (52 atoms): 8 s on 4 vCPUs (Intel Xeon).", "The learned potential PET-OMat, screening and relaxations of candidate slabs, 5 runs: from 8 s (at most 128 atoms) to 4.8 min (at most 128 atoms, 1 face) on 16 vCPUs, summing to 16 min.", "r²SCAN relaxation in a fixed cell, 12 runs (cell with vacuum): from 44 s (104 atoms, 4 k-points, 6 steps) to 3.3 min (156 atoms, 4 k-points, 6 steps) on 16 vCPUs, summing to 20 min.", "r²SCAN single point, 18 runs (cell with vacuum): from 26 s (104 atoms, 4 k-points) to 5.4 min (260 atoms, 6 k-points) on 16 vCPUs (AMD EPYC), summing to 27 min.", "r²SCAN single point, 3 runs (52 atoms): from 26 s (3×3×3 k-mesh) to 73 s (42 k-points) on 4 vCPUs (AMD EPYC), summing to 2.6 min.", "r²SCAN single point with band energies, 6 runs (cell with vacuum): from 2.6 min (156 atoms, 6 k-points, bands at 14 k-points) to 12 min (260 atoms, 6 k-points, bands at 10 k-points) on 16 vCPUs (AMD EPYC), summing to 37 min.", "r²SCAN single point with band energies (52 atoms, 3×3×3 k-mesh, bands at 1 k-point): 26 s on 4 vCPUs (AMD EPYC).", "HSE06 single point with band energies (52 atoms, 3×3×3 k-mesh, bands at 1 k-point): 52 s on 32 vCPUs (AMD EPYC).", "HSE06 single point, 6 runs (cell with vacuum): from 20 min (104 atoms, 4 k-points) to 8.4 h (156 atoms, 2 k-points) on 32 vCPUs, summing to 13 h.", "Together these used 454 vCPU-hours.", "These runs were for 6 cuts of its faces together."]}}